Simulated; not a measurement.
{"formula": "Na2ZrBr6", "space_group": "P-31m", "property": "spin–orbit splittings at the band edges", "method": {"name": "r²SCAN with spin–orbit coupling", "program": "dft", "known_error": "In our tests on 11 semiconductors with no atom heavier than tellurium, r²SCAN's split-off energies were typically 5% under the measured ones (in Carrier and Wei, arXiv:cond-mat/0403409), while its gaps are usually too narrow, and its spin splittings have had only one test against measurement (Sakano et al., arXiv:1205.3005)."}, "notes": ["The bands, and so the gap, were made self-consistent with spin–orbit coupling, with no atom moved.", "The crystal has an inversion, which with time reversal keeps every level twofold, so no band's spins are split.", "The remaining notes are on the crystal's structure and ground state.", "The gap of a halide in r²SCAN+rVV10 is typically 25 to 35% too narrow, by our tests."], "caution": "Some of these results are doubtful; see the notes after them.", "values": {"r²SCAN_gap_without_the_coupling_eV": 3.12, "r²SCAN_gap_with_the_coupling_eV": 3.01, "valence_top_at": "Γ", "conduction_bottom_at": "L", "valence_spin_splitting_meV": 0, "valence_spin_splitting_coefficient_α_eV_Å": 0, "conduction_spin_splitting_meV": 0, "conduction_spin_splitting_coefficient_α_eV_Å": 0}, "structure": {"cell": {"a": 7.079, "c": 6.291}, "sites": [["Na", "2c", "1/3", "2/3", 0], ["Zr", "1a", 0, 0, 0], ["Br", "6k", 0.3031, 0, 0.2453]], "relaxed_in": "r²SCAN+rVV10", "starting_structure": "a guess, made by putting other elements into another crystal's structure, and relaxing or resizing it with learned potentials"}, "ground_state": {"method": "r²SCAN+rVV10", "program": "dft", "energy_above_hull_meV_per_atom": 0, "magnetic_order": "none"}, "notes_on_the_results": {"notes": ["Without the coupling, the valence edge at Γ has three levels within 293 meV. With it, the second pair of levels there lies 228 meV lower than the first, and the third 521 meV lower. The closest fit to one threefold level has a split-off energy of 348 meV. That doesn't count as a value, since without the coupling another level lies only 215 meV beyond them, and may be among those pairs.", "Without the coupling, the conduction edge isn't a threefold level that lies clear of the other bands, so it gets no split-off energy."]}, "run_times": {"this_property": ["r²SCAN single point, 2 runs (9 atoms): 7 s (4×4×4 k-mesh) and 14 s (150 k-points) on 4 vCPUs (Intel Xeon).", "r²SCAN single point with band energies, 2 runs (9 atoms, 4×4×4 k-mesh): 13 s (bands at 21 k-points) and 20 s (bands at 49 k-points) on 4 vCPUs (Intel Xeon).", "r²SCAN+SOC single point with band energies (9 atoms, 4×4×4 k-mesh, with a search for the band edges over many further k-points): 8 s on 16 vCPUs (Intel Xeon).", "Together these used 5.7 vCPU-minutes."]}}